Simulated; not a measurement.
{"formula": "CsBi4F13", "space_group": "I-4", "property": "refractive index and optical absorption", "method": {"name": "r²SCAN by independent particles, moved to HSE06's gap, without excitons, local fields, phonons or spin–orbit coupling", "program": "dft", "known_error": "In our tests on 54 crystals with direct gaps over 1.2 eV, it missed the refractive index measured below the gap by 3% on average, while Abbe numbers were about a quarter too high, and absorption near the edge was often only half the measured."}, "notes": ["If p, d or f levels of Bi form a band edge, spin–orbit coupling mixes them, which can brighten a weak or forbidden transition, though not one that parity forbids, and can shrink the spread between polarisations.", "The onsets share the error of HSE06's gap. In our tests on 56 compounds of Tl, Pb or Bi, HSE06 without spin–orbit coupling missed the measured gap by 0.5 eV on average, and was usually too wide.", "Coordinates of k are in the reciprocal axes of the conventional cell.", "The remaining notes are on the crystal's structure and ground state.", "Without spin–orbit coupling, the gap in r²SCAN of a compound of Pb, Bi or Po can be far wider than the real one, as it is in PbTe and Bi₂Te₃.", "With spin–orbit coupling a gap in r²SCAN is usually too narrow, so it needn't be nearer the real one than the gap without."], "caution": "Some of these results are doubtful; see the notes after them.", "values": {"refractive_index_at_long_wavelengths": 1.73, "electronic_permittivity": 3.0, "refractive_index_at_589_nm": 1.76, "refractive_index_at_589_nm_by_polarisation": {"across c": 1.76, "along c": 1.75}, "birefringence_at_long_wavelengths": 0.004, "birefringence_at_589_nm": 0.003, "abbe_number": 46, "onset_of_direct_absorption_at_1_per_μm_eV": 6.71, "onset_above_band_gap_eV": 0.24, "onset_of_direct_absorption_at_10_per_μm_eV": 6.95, "direct_absorption_at_589_nm_per_μm": 0, "efficiency_of_an_ideal_solar_cell_0.5_μm_thick_by_direct_absorption_percent": 0.0}, "structure": {"cell": {"a": 9.289, "c": 6.562}, "sites": [["Cs", "2a", 0, 0, 0], ["Bi", "8g", 0.0429, 0.3049, 0.5013], ["F", "2c", 0, 0.5, 0.25], ["F", "8g", 0.0588, 0.3595, 0.8926], ["F", "8g", 0.0942, 0.8536, 0.6472], ["F", "8g", 0.1171, 0.7528, 0.2769]], "relaxed_in": "r²SCAN", "starting_structure": "a guess, made by putting other elements into another crystal's structure, and relaxing or resizing it with learned potentials"}, "ground_state": {"method": "r²SCAN", "program": "dft", "energy_above_hull_meV_per_atom": 12, "magnetic_order": "none"}, "notes_on_the_results": {"notes": ["Every transition is moved up by 0.91 eV, which makes the least direct gap 6.69 eV, as in HSE06. The band gap in HSE06 is 6.47 eV, and without phonons nothing is absorbed between the two.", "The transition across r²SCAN's least direct gap, at a point near k = (0, 0, 0.52), is weak: its Kane energy 2|p|²/m is 0.11 eV, as a mean over polarisations (0.00 across c and 0.32 along c). The first transition at that point whose mean Kane energy is 1 eV or more lies 0.52 eV higher.", "Some polarisation reaches 1 per μm at 6.69 eV, and at 6.84 eV all of them do, a spread of 0.16 eV. By axis, it is first reached at 6.84 eV across c and 6.69 eV along c.", "Up to 14 eV, the mean ε₂, smoothed by 0.1 eV, has peaks of 4.6 at 7.7 eV and 5.7 at 8.4 eV.", "Spin–orbit coupling, which is left out, narrows the least direct gap by 0.75 eV, and may move the onsets by as much."]}, "run_times": {"this_property": ["HSE06 single point with band energies (18 atoms, 3×3×3 k-mesh, bands at 7 k-points): 48 s on 16 vCPUs (Intel Xeon).", "r²SCAN single point with independent-particle optics (18 atoms, 81 k-points, 143 bands, k·p interpolation between the k-points): 95 s on 4 vCPUs (Intel Xeon).", "r²SCAN single point with independent-particle optics (18 atoms, 81 k-points, 1 k-point for the optics, 40 empty bands): 44 s on 4 vCPUs (Intel Xeon).", "Together these used 22 vCPU-minutes."]}}